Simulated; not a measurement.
{"formula": "Zr12Co6Sn", "space_group": "Im-3", "property": "relaxed structure and formation energy", "method": {"name": "r²SCAN", "program": "dft", "known_error": "On alloys and other crystals with few anions or none in our tests, it missed measured formation enthalpies by 0.05 eV per atom and volumes by 1.5% on average. Its competing phases and elements may have used any of our builds. Put on one zero, their energies agreed within 0.13 meV per atom in nine of ten, but about one magnetic run in fifty ended in another state."}, "notes": ["A learned potential took the relaxation's first steps, and DFT finished it. No distortion of lower symmetry was looked for, except any that an order of spins or orbitals brings, so the crystal may be unstable against one.", "The values with spin–orbit coupling rest on a further run, with no atom moved and the spins started along c. All the others leave it out.", "The hull is built from a list of measured and predicted phases of these elements, in the same method. Most of those were relaxed by a learned potential and then loosely by DFT, which in a few left the potential's cell as it was.", "In our tests the cohesive energies of 22 transition metals missed by 0.4 eV per atom on average, and a compound carries its elements' errors in proportion.", "The states at the Fermi level are averaged over about 0.1 eV.", "The formation energy is relative to ω-Zr (lower in r²SCAN than its usual form), ferromagnetic fcc Co (lower in r²SCAN than its usual form) and grey Sn.", "Our list of phases has no other structure of this formula, so none was compared.", "r²SCAN puts the magnetic metals Cr, Fe and Co too low in energy beside many of their compounds, so one that has been made can seem unstable, most of all where that element is among its competing phases. In our tests, the formation energies of CoSb, Co₂P, Zr₂Co, HfCo₂, FeGe, FeSi and Cr₃Si lay about 0.1 to 0.2 eV per atom above measured ones, but those of Pt's alloys with Cr or Fe (CrPt₃, FePt, FePt₃ and Fe₃Pt) lay about as far below. r²SCAN puts grey tin, the reference for Sn, about 0.1 eV per atom too far below white tin, the metal (against the real difference in Mehl et al., arXiv:2010.07168). So a metal's formation energy can be about 0.1 eV too high for each Sn atom, as our fit to measured intermetallics also finds, with a wide scatter. That changes its energy above the hull only where elemental Sn is a competing phase."], "caution": "Some of these results are doubtful; see the notes after them.", "structure": {"cell": {"a": 9.014}, "sites": [["Zr", "24g", 0, 0.1857, 0.3042], ["Co", "12e", 0.1378, 0, 0.5], ["Sn", "2a", 0, 0, 0]], "relaxed_in": "r²SCAN", "before_relaxation": {"source": "a calculated one from the Alexandria database", "space_group": "Im-3", "cell": {"a": 9.034}, "sites": [["Zr", "24g", 0, 0.1874, 0.3003], ["Co", "12e", 0.1351, 0, 0.5], ["Sn", "2a", 0, 0, 0]]}}, "values": {"formation_energy_eV_per_atom": -0.179, "energy_above_hull_meV_per_atom": 110, "cohesive_energy_eV_per_atom": 5.44, "band_gap_eV": 0.0, "states_at_fermi_level_per_eV_per_atom": 1.11, "unenhanced_sommerfeld_coefficient_mJ_per_K2_per_mol_of_atoms": 2.61, "density_g_per_cm3": 7.11, "volume_Å3_per_atom": 19.27, "magnetic_order": "ferromagnetic", "kind_of_order_is_decided_in_this_method": false, "net_moment_μB_per_formula_unit": 0.65, "formation_energy_with_spin_orbit_eV_per_atom": -0.181, "band_gap_with_spin_orbit_eV": 0.0, "dimensions_of_bonding": 3, "is_polar": false, "nearest_neighbours_Å": {"Zr–Co": 2.38, "Zr–Sn": 3.21}, "neighbours": {"Zr": "4 Co (1 at 2.38, 2 at 2.73 and 1 at 3.21 Å), 1 Sn at 3.21 Å and 9 Zr (4 at 3.34, 1 at 3.35 and 4 at 3.39 Å)", "Co": "8 Zr (2 at 2.38, 4 at 2.73 and 2 at 3.21 Å) and 1 Co at 2.49 Å", "Sn": "12 Zr at 3.21 Å [icosahedron]"}, "lowest_mixture_of_other_formulas": [{"formula": "ZrCo", "space_group": "Pm-3m", "share_of_atoms": 0.579, "formation_energy_eV_per_atom": -0.318, "structure_is_from": "the Materials Project"}, {"formula": "Zr6CoSn2", "space_group": "P-62m", "share_of_atoms": 0.237, "formation_energy_eV_per_atom": -0.446, "structure_is_from": "the Materials Project"}, {"formula": "Zr", "share_of_atoms": 0.184}], "energy_above_that_mixture_meV_per_atom": 110}, "notes_on_the_results": {"notes": ["Its moments are too faint for the states to be ranked, so the kind of order isn't decided.", "DFT often gives a metal weak moments that the real one lacks, so this one's may not be real.", "Its states at the Fermi level have no value with spin–orbit coupling, since the ground state and the further runs with it and without it don't all have the same net moment, which may or may not be the coupling's doing."]}, "run_times": {"relaxation_and_ground_state": ["The learned potential PET-OMat, first guess at the structure, which DFT may not use (19 atoms): 10 s on 4 vCPUs (AMD EPYC).", "r²SCAN single point, 3 runs (19 atoms): from 20 s (5×5×5 k-mesh, light settings) to 65 s (108 k-points, spin-polarised, light settings) on 4 vCPUs (Intel Xeon), summing to 2.0 min.", "r²SCAN single point, 7 runs (spin-polarised): from 19 s (19 atoms, 5×5×5 k-mesh, light settings) to 4.5 min (38 atoms, 54 k-points, light settings) on 16 vCPUs (Intel Xeon), summing to 8.3 min.", "r²SCAN relaxation, 2 runs (19 atoms, 5×5×5 k-mesh, spin-polarised, 5 steps): 35 to 56 s each on 16 vCPUs (Intel Xeon).", "r²SCAN single point with band energies (19 atoms, 256 k-points, bands at 59 k-points, spin-polarised): 68 s on 16 vCPUs (Intel Xeon).", "r²SCAN single point with density of states (19 atoms, 4×4×4 k-mesh, 8×8×8 k-mesh for the density of states, spin-polarised): 33 s on 16 vCPUs (Intel Xeon).", "r²SCAN+SOC single point with density of states (19 atoms, 4×4×4 k-mesh, 8×8×8 k-mesh for the density of states): 6.6 min on 16 vCPUs (Intel Xeon).", "Together these used 5.0 vCPU-hours."]}}